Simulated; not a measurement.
{"formula": "Li3Ba2TaN4", "space_group": "C2/c", "property": "band gap", "method": {"name": "HSE06, without phonons or spin–orbit coupling, but for the values that name the coupling", "program": "dft", "known_error": "In our tests on 150 semiconductors to which it gave 1 to 4 eV, HSE06 missed the measured gap by 0.3 eV on average, and was up to about 1 eV too narrow in ionic ones."}, "notes": ["HSE06's band edges were sought on its k-mesh, at points where the ground state's bands lie at or near their edges, and where its own levels pointed to a narrower gap. So a place that symmetry doesn't fix is usually taken from those bands, and is only rough.", "The change that spin–orbit coupling makes to the gap is from HSE06 made self-consistent with it.", "Coordinates of k are in the reciprocal axes of the conventional cell."], "values": {"band_gap_eV": 3.41, "gap_type": "indirect", "valence_top_at": "near k = (0.49, 0.43, −0.48)", "conduction_bottom_at": "near k = (0.17, 0.25, 0.17)", "least_direct_gap_eV": 3.54, "least_direct_gap_at": "near k = (0, 0.25, 0)", "band_gap_with_spin_orbit_eV": 3.41, "least_direct_gap_with_spin_orbit_eV": 3.54}, "structure": {"cell": {"a": 11.253, "b": 5.655, "c": 11.063, "beta": 118.79}, "sites": [["Li", "4e", 0, 0.1142, 0.25], ["Li", "8f", 0.1788, 0.2103, 0.5451], ["Ba", "8f", 0.1514, 0.2794, 0.1107], ["Ta", "4e", 0, 0.6345, 0.25], ["N", "8f", 0.078, 0.1631, 0.6629], ["N", "8f", 0.1373, 0.4276, 0.387]], "relaxed_in": "r²SCAN", "starting_structure": "a calculated one from the Materials Project"}, "ground_state": {"method": "r²SCAN", "program": "dft", "energy_above_hull_meV_per_atom": 0, "band_gap_eV": 2.83, "band_gap_with_spin_orbit_eV": 2.83, "magnetic_order": "none"}, "run_times": {"this_property": ["HSE06 single point with band energies, 2 runs (20 atoms): 12 s (15 k-points, bands at 3 k-points) and 17 s (30 k-points, bands at 8 k-points) on 16 vCPUs.", "HSE06+SOC single point with band energies (20 atoms, 15 k-points, bands at 3 k-points): 1.7 min on 16 vCPUs (AMD EPYC).", "Together these used 34 vCPU-minutes."]}}